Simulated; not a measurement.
{"series": "decomposition of an adsorbed fragment, as the reaction changes (crystal: diamond; face: (110); cover of the other sites: H; site: two bonded surface atoms; other atom's group: nothing)", "what_changes": "the reaction", "about": "These values are gathered from the members' own records, and the series may have further members that aren't given here. A pair of members is compared in the methods that have both. The methods disagree on it if two put it in opposite orders, each by more than any stated margin, and it's otherwise too close to tell if one is within that margin. Signs are counted likewise. A percentage is null where the mean size is within the margin. Agreement between methods doesn't show that they're right.", "quantities": [{"quantity": "the barrier from the lowest earlier minimum on the surface to the saddle, in eV", "methods_and_checks": ["Plane-wave PAW DFT on slabs in VASP 6.6.1, with no zero-point terms. A learned potential proposed the structures, r²SCAN+rVV10 converged them, and any other method is a single point on those. This sort of step missed our check against measurements. Against a barrier that we estimated from the measured lifetime of SiH₃ on Si(001) and an assumed prefactor, with zero-point terms added and the lowest of our mechanisms, r²SCAN+rVV10 was 0.34 eV too low (36% of its size). On the same structures the error was 0.34 eV (37%) in HSE06-D3(BJ), 0.53 eV (56%) in rev-vdW-DF2, 0.40 eV (43%) in RPBE. These checks, and any counts of repeated searches, are from calculations in our DFT code, another code. On our DFT code's structures for 81 cases, VASP's barriers and energies differed from that code's by a mean 0.016 eV in r²SCAN+rVV10 (1.4% of their mean size), by 0.009 eV or less in HSE06-D3(BJ) and RPBE (under 1%), and by 0.031 eV in rev-vdW-DF2 (3%). In the 38 quickest of 64 cases that were repeated whole, r²SCAN+rVV10's values differed by a median 0.013 eV (1%). But three of those searches ended with another path or site, and had values up to fourfold, or 1.5 eV, apart. RPBE has no dispersion term, so can put a state that dispersion binds, as it does a large adsorbed molecule, far too high. The methods' agreement is therefore also counted without it. A value “on a cluster” is a hybrid's on the slab, corrected to the named method on a cluster that is cut from it, and so isn't independent of that hybrid's."], "members": [{"member": "BH₂* → BH* + H*, at two bonded surface atoms (C–BH₂ and bare C)", "note": "Other bonds changed too, so its value isn't this step's."}, {"member": "CH₃* → CH₂* + H*, at two bonded surface atoms (C–CH₃ and bare C)", "r²SCAN+rVV10": 1.7, "CCSD(T) on a cluster": 1.75, "HSE06-D3(BJ)": 1.71, "rev-vdW-DF2": 1.56, "RPBE": 1.65, "ωB97M-V on a cluster": 1.77}, {"member": "NH₂* → NH* + H*, at two bonded surface atoms (C–NH₂ and bare C)", "r²SCAN+rVV10": 1.72, "CCSD(T) on a cluster": 1.81, "HSE06-D3(BJ)": 1.78, "rev-vdW-DF2": 1.56, "RPBE": 1.61, "ωB97M-V on a cluster": 1.84}, {"member": "PH₂* → PH* + H*, at two bonded surface atoms (C–PH₂ and bare C)", "r²SCAN+rVV10": 0.74, "CCSD(T) on a cluster": 0.8, "HSE06-D3(BJ)": 0.74, "rev-vdW-DF2": 0.61, "RPBE": 0.68, "ωB97M-V on a cluster": 0.84}, {"member": "SiH₃* → SiH₂* + H*, at two bonded surface atoms (C–SiH₃ and bare C)", "r²SCAN+rVV10": 1.01, "CCSD(T) on a cluster": 1.11, "HSE06-D3(BJ)": 1.0, "rev-vdW-DF2": 0.88, "RPBE": 0.96, "ωB97M-V on a cluster": 1.12}], "agreement": {"margin": 0.03, "all methods but CCSD(T) on a cluster and RPBE and ωB97M-V on a cluster": {"on_each_member's_sign": {"agree": 4, "disagree": 0}, "on_each_pair's_order": {"agree": 5, "disagree": 0, "too_close_to_tell": 1}}, "all methods": {"on_each_member's_sign": {"agree": 4, "disagree": 0}, "on_each_pair's_order": {"agree": 5, "disagree": 1}}, "HSE06-D3(BJ) against r²SCAN+rVV10": {"on_each_member's_sign": {"agree": 4, "disagree": 0}, "on_each_pair's_order": {"agree": 5, "disagree": 0, "too_close_to_tell": 1}, "mean_difference": 0.015, "mean_absolute_difference_as_percent_of_the_mean_size": 1.5, "mean_absolute_difference_in_changes_between_members_as_percent_of_their_mean_size": 6.1}, "rev-vdW-DF2 against r²SCAN+rVV10": {"on_each_member's_sign": {"agree": 4, "disagree": 0}, "on_each_pair's_order": {"agree": 5, "disagree": 0, "too_close_to_tell": 1}, "mean_difference": -0.14, "mean_absolute_difference_as_percent_of_the_mean_size": 10.8, "mean_absolute_difference_in_changes_between_members_as_percent_of_their_mean_size": 2.8}, "CCSD(T) on a cluster against r²SCAN+rVV10": {"on_each_member's_sign": {"agree": 4, "disagree": 0}, "on_each_pair's_order": {"agree": 5, "disagree": 0, "too_close_to_tell": 1}, "mean_difference": 0.075, "mean_absolute_difference_as_percent_of_the_mean_size": 5.8, "mean_absolute_difference_in_changes_between_members_as_percent_of_their_mean_size": 5.0}, "RPBE against r²SCAN+rVV10": {"on_each_member's_sign": {"agree": 4, "disagree": 0}, "on_each_pair's_order": {"agree": 5, "disagree": 0, "too_close_to_tell": 1}, "mean_difference": -0.0675, "mean_absolute_difference_as_percent_of_the_mean_size": 5.2, "mean_absolute_difference_in_changes_between_members_as_percent_of_their_mean_size": 5.2}, "ωB97M-V on a cluster against r²SCAN+rVV10": {"on_each_member's_sign": {"agree": 4, "disagree": 0}, "on_each_pair's_order": {"agree": 5, "disagree": 0, "too_close_to_tell": 1}, "mean_difference": 0.1, "mean_absolute_difference_as_percent_of_the_mean_size": 7.7, "mean_absolute_difference_in_changes_between_members_as_percent_of_their_mean_size": 4.4}}}, {"quantity": "the largest rise on the whole way from the reactants to the products, any desorption included, in eV", "methods_and_checks": ["Plane-wave PAW DFT on slabs in VASP 6.6.1, with no zero-point terms. A learned potential proposed the structures, r²SCAN+rVV10 converged them, and any other method is a single point on those. This sort of step missed our check against measurements. Against a barrier that we estimated from the measured lifetime of SiH₃ on Si(001) and an assumed prefactor, with zero-point terms added and the lowest of our mechanisms, r²SCAN+rVV10 was 0.34 eV too low (36% of its size). On the same structures the error was 0.34 eV (37%) in HSE06-D3(BJ), 0.53 eV (56%) in rev-vdW-DF2, 0.40 eV (43%) in RPBE. These checks, and any counts of repeated searches, are from calculations in our DFT code, another code. On our DFT code's structures for 81 cases, VASP's barriers and energies differed from that code's by a mean 0.016 eV in r²SCAN+rVV10 (1.4% of their mean size), by 0.009 eV or less in HSE06-D3(BJ) and RPBE (under 1%), and by 0.031 eV in rev-vdW-DF2 (3%). In the 38 quickest of 64 cases that were repeated whole, r²SCAN+rVV10's values differed by a median 0.013 eV (1%). But three of those searches ended with another path or site, and had values up to fourfold, or 1.5 eV, apart. RPBE has no dispersion term, so can put a state that dispersion binds, as it does a large adsorbed molecule, far too high. The methods' agreement is therefore also counted without it. A value “on a cluster” is a hybrid's on the slab, corrected to the named method on a cluster that is cut from it, and so isn't independent of that hybrid's."], "members": [{"member": "BH₂* → BH* + H*, at two bonded surface atoms (C–BH₂ and bare C)", "note": "Other bonds changed too, so its value isn't this step's."}, {"member": "CH₃* → CH₂* + H*, at two bonded surface atoms (C–CH₃ and bare C)", "r²SCAN+rVV10": 1.7, "CCSD(T) on a cluster": 1.75, "HSE06-D3(BJ)": 1.71, "rev-vdW-DF2": 1.56, "RPBE": 1.65, "ωB97M-V on a cluster": 1.77}, {"member": "NH₂* → NH* + H*, at two bonded surface atoms (C–NH₂ and bare C)", "r²SCAN+rVV10": 1.72, "CCSD(T) on a cluster": 1.81, "HSE06-D3(BJ)": 1.78, "rev-vdW-DF2": 1.56, "RPBE": 1.61, "ωB97M-V on a cluster": 1.84}, {"member": "PH₂* → PH* + H*, at two bonded surface atoms (C–PH₂ and bare C)", "r²SCAN+rVV10": 0.74, "CCSD(T) on a cluster": 0.8, "HSE06-D3(BJ)": 0.74, "rev-vdW-DF2": 0.61, "RPBE": 0.68, "ωB97M-V on a cluster": 0.84}, {"member": "SiH₃* → SiH₂* + H*, at two bonded surface atoms (C–SiH₃ and bare C)", "r²SCAN+rVV10": 1.01, "CCSD(T) on a cluster": 1.11, "HSE06-D3(BJ)": 1.0, "rev-vdW-DF2": 0.88, "RPBE": 0.96, "ωB97M-V on a cluster": 1.12}], "agreement": {"margin": 0.03, "all methods but CCSD(T) on a cluster and RPBE and ωB97M-V on a cluster": {"on_each_member's_sign": {"agree": 4, "disagree": 0}, "on_each_pair's_order": {"agree": 5, "disagree": 0, "too_close_to_tell": 1}}, "all methods": {"on_each_member's_sign": {"agree": 4, "disagree": 0}, "on_each_pair's_order": {"agree": 5, "disagree": 1}}, "HSE06-D3(BJ) against r²SCAN+rVV10": {"on_each_member's_sign": {"agree": 4, "disagree": 0}, "on_each_pair's_order": {"agree": 5, "disagree": 0, "too_close_to_tell": 1}, "mean_difference": 0.015, "mean_absolute_difference_as_percent_of_the_mean_size": 1.5, "mean_absolute_difference_in_changes_between_members_as_percent_of_their_mean_size": 6.1}, "rev-vdW-DF2 against r²SCAN+rVV10": {"on_each_member's_sign": {"agree": 4, "disagree": 0}, "on_each_pair's_order": {"agree": 5, "disagree": 0, "too_close_to_tell": 1}, "mean_difference": -0.14, "mean_absolute_difference_as_percent_of_the_mean_size": 10.8, "mean_absolute_difference_in_changes_between_members_as_percent_of_their_mean_size": 2.8}, "CCSD(T) on a cluster against r²SCAN+rVV10": {"on_each_member's_sign": {"agree": 4, "disagree": 0}, "on_each_pair's_order": {"agree": 5, "disagree": 0, "too_close_to_tell": 1}, "mean_difference": 0.075, "mean_absolute_difference_as_percent_of_the_mean_size": 5.8, "mean_absolute_difference_in_changes_between_members_as_percent_of_their_mean_size": 5.0}, "RPBE against r²SCAN+rVV10": {"on_each_member's_sign": {"agree": 4, "disagree": 0}, "on_each_pair's_order": {"agree": 5, "disagree": 0, "too_close_to_tell": 1}, "mean_difference": -0.0675, "mean_absolute_difference_as_percent_of_the_mean_size": 5.2, "mean_absolute_difference_in_changes_between_members_as_percent_of_their_mean_size": 5.2}, "ωB97M-V on a cluster against r²SCAN+rVV10": {"on_each_member's_sign": {"agree": 4, "disagree": 0}, "on_each_pair's_order": {"agree": 5, "disagree": 0, "too_close_to_tell": 1}, "mean_difference": 0.1, "mean_absolute_difference_as_percent_of_the_mean_size": 7.7, "mean_absolute_difference_in_changes_between_members_as_percent_of_their_mean_size": 4.4}}}, {"quantity": "the reaction energy, in eV", "methods_and_checks": ["Plane-wave PAW DFT on slabs in VASP 6.6.1, with no zero-point terms. A learned potential proposed the structures, r²SCAN+rVV10 converged them, and any other method is a single point on those. This sort of step missed our check against measurements. Against a barrier that we estimated from the measured lifetime of SiH₃ on Si(001) and an assumed prefactor, with zero-point terms added and the lowest of our mechanisms, r²SCAN+rVV10 was 0.34 eV too low (36% of its size). On the same structures the error was 0.34 eV (37%) in HSE06-D3(BJ), 0.53 eV (56%) in rev-vdW-DF2, 0.40 eV (43%) in RPBE. These checks, and any counts of repeated searches, are from calculations in our DFT code, another code. On our DFT code's structures for 81 cases, VASP's barriers and energies differed from that code's by a mean 0.016 eV in r²SCAN+rVV10 (1.4% of their mean size), by 0.009 eV or less in HSE06-D3(BJ) and RPBE (under 1%), and by 0.031 eV in rev-vdW-DF2 (3%). In the 38 quickest of 64 cases that were repeated whole, r²SCAN+rVV10's values differed by a median 0.013 eV (1%). But three of those searches ended with another path or site, and had values up to fourfold, or 1.5 eV, apart. RPBE has no dispersion term, so can put a state that dispersion binds, as it does a large adsorbed molecule, far too high. The methods' agreement is therefore also counted without it. A value “on a cluster” is a hybrid's on the slab, corrected to the named method on a cluster that is cut from it, and so isn't independent of that hybrid's."], "members": [{"member": "BH₂* → BH* + H*, at two bonded surface atoms (C–BH₂ and bare C)", "note": "Other bonds changed too, so its value isn't this step's."}, {"member": "CH₃* → CH₂* + H*, at two bonded surface atoms (C–CH₃ and bare C)", "r²SCAN+rVV10": -0.01, "CCSD(T) on a cluster": -0.1, "HSE06-D3(BJ)": -0.02, "rev-vdW-DF2": 0.0, "RPBE": 0.09, "ωB97M-V on a cluster": -0.07}, {"member": "NH₂* → NH* + H*, at two bonded surface atoms (C–NH₂ and bare C)", "r²SCAN+rVV10": 0.0, "CCSD(T) on a cluster": -0.05, "HSE06-D3(BJ)": 0.02, "rev-vdW-DF2": -0.01, "RPBE": 0.04, "ωB97M-V on a cluster": -0.03}, {"member": "PH₂* → PH* + H*, at two bonded surface atoms (C–PH₂ and bare C)", "r²SCAN+rVV10": -0.65, "CCSD(T) on a cluster": -0.83, "HSE06-D3(BJ)": -0.73, "rev-vdW-DF2": -0.7, "RPBE": -0.61, "ωB97M-V on a cluster": -0.77}, {"member": "SiH₃* → SiH₂* + H*, at two bonded surface atoms (C–SiH₃ and bare C)", "r²SCAN+rVV10": -0.26, "HSE06-D3(BJ)": -0.36, "rev-vdW-DF2": -0.35, "RPBE": -0.24}], "agreement": {"margin": 0.03, "all methods but CCSD(T) on a cluster and RPBE and ωB97M-V on a cluster": {"on_each_member's_sign": {"agree": 2, "disagree": 0, "too_close_to_tell": 2}, "on_each_pair's_order": {"agree": 5, "disagree": 0, "too_close_to_tell": 1}}, "all methods": {"on_each_member's_sign": {"agree": 2, "disagree": 2}, "on_each_pair's_order": {"agree": 5, "disagree": 1}}, "HSE06-D3(BJ) against r²SCAN+rVV10": {"on_each_member's_sign": {"agree": 2, "disagree": 0, "too_close_to_tell": 2}, "on_each_pair's_order": {"agree": 5, "disagree": 0, "too_close_to_tell": 1}, "mean_difference": -0.0425, "mean_absolute_difference_as_percent_of_the_mean_size": 22.8, "mean_absolute_difference_in_changes_between_members_as_percent_of_their_mean_size": 19.5}, "rev-vdW-DF2 against r²SCAN+rVV10": {"on_each_member's_sign": {"agree": 2, "disagree": 0, "too_close_to_tell": 2}, "on_each_pair's_order": {"agree": 5, "disagree": 0, "too_close_to_tell": 1}, "mean_difference": -0.035, "mean_absolute_difference_as_percent_of_the_mean_size": 17.4, "mean_absolute_difference_in_changes_between_members_as_percent_of_their_mean_size": 15.5}, "RPBE against r²SCAN+rVV10": {"on_each_member's_sign": {"agree": 2, "disagree": 0, "too_close_to_tell": 2}, "on_each_pair's_order": {"agree": 5, "disagree": 0, "too_close_to_tell": 1}, "mean_difference": 0.05, "mean_absolute_difference_as_percent_of_the_mean_size": 21.7, "mean_absolute_difference_in_changes_between_members_as_percent_of_their_mean_size": 10.9}, "CCSD(T) on a cluster against r²SCAN+rVV10": {"on_each_member's_sign": {"agree": 1, "disagree": 0, "too_close_to_tell": 2}, "on_each_pair's_order": {"agree": 2, "disagree": 0, "too_close_to_tell": 1}, "mean_difference": -0.107, "mean_absolute_difference_as_percent_of_the_mean_size": 48.5, "mean_absolute_difference_in_changes_between_members_as_percent_of_their_mean_size": 20.0}, "ωB97M-V on a cluster against r²SCAN+rVV10": {"on_each_member's_sign": {"agree": 1, "disagree": 0, "too_close_to_tell": 2}, "on_each_pair's_order": {"agree": 2, "disagree": 0, "too_close_to_tell": 1}, "mean_difference": -0.07, "mean_absolute_difference_as_percent_of_the_mean_size": 31.8, "mean_absolute_difference_in_changes_between_members_as_percent_of_their_mean_size": 13.8}}}]}